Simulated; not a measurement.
{"formula": "CoPt6Cu", "space_group": "P4/mmm", "property": "plasma frequency and Fermi velocity", "method": {"name": "r²SCAN", "program": "The DFT code and BoltzTraP2 26.3.1", "known_error": "In our tests on 28 metals, its plasma frequencies missed the measured ones by 13% in the median and were mostly too high, most of all in the magnets Fe and FeSn, at 1.7 and 2.6 times the measured."}, "notes": ["BoltzTraP2 interpolated the bands from 2673 irreducible k-points. The sums over the Fermi surface are at 300 K, without spin–orbit coupling. The plasma frequency is Drude's, unscreened. All electrons are taken to have one mean free path λ, which isn't calculated. Correlations that make electrons heavier are left out.", "These are the figures of the magnetic order that is given, and can change much with that order.", "The remaining notes are on the crystal's structure and ground state.", "r²SCAN can give a metal moments that are too large, or that the real one lacks, and can choose the wrong order."], "values": {"plasma_frequency_eV": 5.17, "rms_fermi_velocity_1e5_m_per_s": 4.29, "resistivity_times_mean_free_path_1e-16_ohm_m2": 8.62, "lowest_plasma_frequency_eV": 5.11, "highest_plasma_frequency_eV": 5.19, "resistivity_times_mean_free_path_along_best_axis_1e-16_ohm_m2": 8.49, "resistivity_times_mean_free_path_along_worst_axis_1e-16_ohm_m2": 8.88}, "structure": {"cell": {"a": 3.864, "c": 7.743}, "sites": [["Co", "1a", 0, 0, 0], ["Pt", "1c", 0.5, 0.5, 0], ["Pt", "1d", 0.5, 0.5, 0.5], ["Pt", "4i", 0, 0.5, 0.2494], ["Cu", "1b", 0, 0, 0.5]], "relaxed_in": "r²SCAN", "starting_structure": "a calculated one from the Alexandria database"}, "ground_state": {"method": "r²SCAN", "program": "dft", "energy_above_hull_meV_per_atom": 0, "magnetic_order": "antiferromagnetic"}, "notes_on_the_results": {"notes": ["The plasma frequency is 5.19 eV in the ab plane and 5.11 along c, with a root mean square of 5.17. On their own k-mesh, these sums have 0.80 states per eV and atom at the Fermi level.", "The resistivity times λ is 8.49 × 10⁻¹⁶ Ω m² in the ab plane and 8.88 along c, with a harmonic mean of 8.62."]}, "run_times": {"this_property": ["r²SCAN single point with band energies, 20 runs (16 atoms, 400 k-points, spin-polarised): from 48 s (bands at 63 k-points) to 3.0 min (bands at 320 k-points) on 16 vCPUs, summing to 28 min.", "BoltzTraP2, band interpolation and Boltzmann transport, 5 runs (16 atoms, 20 bands): from 7 s (160 irreducible k-points) to 51 s (2,673 irreducible k-points) on 4 vCPUs, summing to 88 s.", "Together these used 7.6 vCPU-hours."]}}